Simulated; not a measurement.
{"material": "amorphous Hf₄₄Zr₃₅Y₂₁ oxynitride with 8% N", "nominal_atomic_percent": {"Hf": 15.59, "N": 5.17, "O": 59.4, "Y": 7.44, "Zr": 12.4}, "how_its_cells_were_made": "The learned potential PET-MAD-S 1.6 cooled 6 melts of about 96 atoms (starting temperature 4300 to 4500 K) at 94 to 880 K/ps, with its pressure corrected to DFT's, to 45% of their starting temperature, and then to 300 K in a few ps. VASP, in r²SCAN+rVV10 without spin, then relaxed each glass's atoms and volume at 0 K. Springs kept the hot anions from pairing. So fast a quench leaves more disorder than a real glass has, and the composition may really crystallise or unmix.", "cell": "Number 6 of 6. One cell's values scatter about the glass's.", "atoms_in_the_cell": {"Hf": 15, "N": 5, "O": 57, "Y": 7, "Zr": 12}, "structure": {"method": "A learned potential's quench, last relaxed in r²SCAN+rVV10 by our DFT code.", "cubic_cell_side_angstrom": 10.769, "positions_angstrom": {"Hf": [[7.97, 3.83, 2.03], [1.36, 9.88, 1.37], [5.07, 5.81, 3.54], [1.13, 1.49, 5.95], [1.68, 4.9, 4.14], [3.52, 1.26, 10.22], [6.54, 10.5, 8.05], [9.63, 5.21, 9.74], [3.81, 5.18, 9.52], [3.57, 10.24, 6.79], [9.61, 1.15, 2.98], [7.07, 7.79, 5.33], [6.12, 3.06, 9.39], [1.89, 6.12, 0.92], [0.97, 10.46, 8.88]], "N": [[5.88, 4.97, 9.74], [2.5, 1.34, 7.62], [5.73, 6.28, 5.43], [2.14, 9.1, 7.96], [4.49, 6.7, 8.19]], "O": [[7.65, 9.84, 9.74], [10.48, 0.79, 4.77], [7.98, 0.67, 6.88], [1.02, 6.55, 2.95], [8.29, 4.84, 0.33], [7.35, 8.93, 6.93], [6.12, 9.22, 4.29], [4.04, 3.05, 9.43], [10.43, 3.31, 9.71], [1.68, 4.25, 2.18], [5.9, 10.24, 1.65], [2.07, 2.78, 4.76], [10.57, 6.54, 0.41], [8.42, 8.06, 1.25], [3.68, 4.82, 4.74], [5.94, 3.51, 7.38], [3.86, 5.78, 0.73], [8.61, 8.05, 4.0], [2.48, 8.12, 0.99], [8.49, 3.06, 6.09], [5.44, 0.81, 9.75], [3.6, 7.17, 3.28], [8.22, 6.87, 9.41], [10.66, 4.58, 4.75], [0.27, 8.56, 5.76], [3.17, 1.93, 1.22], [5.26, 0.73, 6.73], [8.23, 10.72, 4.13], [1.85, 4.35, 10.36], [3.65, 8.48, 5.77], [6.79, 2.54, 0.71], [8.58, 0.06, 1.58], [2.2, 6.74, 9.56], [6.06, 7.41, 2.5], [7.72, 1.63, 9.22], [1.8, 6.48, 5.7], [2.41, 0.06, 5.14], [4.93, 2.13, 4.43], [8.09, 2.41, 3.44], [2.87, 4.46, 7.59], [8.85, 5.46, 2.87], [0.23, 9.03, 2.69], [8.47, 4.27, 8.28], [8.34, 6.33, 6.25], [10.51, 0.58, 7.51], [6.2, 4.77, 2.3], [0.19, 3.09, 7.06], [0.01, 9.82, 10.6], [10.68, 5.76, 7.94], [2.71, 10.18, 10.32], [3.05, 9.98, 2.66], [10.24, 8.78, 8.34], [5.09, 8.16, 0.06], [9.86, 2.81, 1.69], [1.43, 1.6, 9.98], [0.84, 1.0, 2.09], [4.82, 9.46, 8.24]], "Y": [[1.92, 8.46, 4.26], [3.25, 1.36, 3.35], [6.7, 5.76, 7.79], [6.6, 6.38, 0.54], [6.95, 1.62, 5.13], [4.13, 2.91, 6.36], [9.38, 9.93, 5.97]], "Zr": [[7.05, 0.62, 0.37], [1.53, 3.25, 8.57], [3.83, 6.51, 6.29], [9.06, 2.2, 7.83], [9.11, 8.55, 10.08], [0.94, 2.81, 0.91], [3.58, 8.27, 9.45], [0.82, 7.55, 7.39], [4.41, 8.56, 1.92], [9.56, 4.8, 6.34], [9.82, 7.07, 2.51], [7.44, 9.36, 2.79]]}}, "density": {"method": "The volume that VASP's r²SCAN+rVV10 gave after the learned potential's quench.", "known_error": "It was 4% from the measured density (root mean square) in 45 oxide glasses and dense films.", "g_per_cm3": 7.15}, "thermal_conductivity": {"method": "Calculated by the harmonic theory of Allen and Feldman, in r²SCAN+rVV10 without spin, by our plane-wave PAW DFT code. That relaxed the cell's atoms again at its volume, to 0.003 eV/Å, and found its force constants by perturbation theory, at 500 eV and Γ. They were interpolated to 4×4×4 wavevectors, with the long-ranged forces of the Born charges. A mode's diffusivity sums its couplings to the others by the heat flux, and we gave that sum's delta function a Gaussian's standard deviation of 1.1 meV, which is four spacings of the lower half of the modes. The modes have Bose–Einstein statistics, and the structure is frozen at every temperature. Anharmonicity, the long free paths of sound waves, any electrons' heat and a film's interfaces are left out.", "known_error": "It usually reads low, and it failed its check on films. For about 55 bulk oxide glasses at room temperature, it gave a median 0.8 of the measured value, and 0.65 to 1.1 for eight in ten. About a quarter of those were measured as diffusivities, which we multiplied by our own heat capacities. For 19 oxide and nitride films the median was 0.8 too, but that range was 0.5 to 1.6, and it predicted the changes between one laboratory's films no better than assuming none. In–Zn and In–Ga–Zn oxides read 0.45 to 0.75, and no oxide of Hf or Zr could be checked. Other temperatures are nearly unchecked, and the cold values can be much lower still, as Si₃N₄'s was at 100 K.", "at_300_k_w_per_m_k": 0.841, "along_x_y_and_z_at_300_k_w_per_m_k": [0.843, 0.85, 0.83], "by_temperature_w_per_m_k": {"100 K": 0.416, "150 K": 0.578, "200 K": 0.697, "250 K": 0.782, "300 K": 0.841, "400 K": 0.915, "500 K": 0.955, "600 K": 0.979}}, "dielectric_response": {"method": "Perturbation theory in r²SCAN+rVV10 by our DFT code, on a shifted 2×2×2 mesh, with the ions' part from the harmonic modes at Γ. One soft mode can dominate that part in a cell.", "known_error": "These weren't themselves checked against measurements. In 356 oxide cells both constants were a median 2% above those of a method in VASP, whose static constant erred by about 25% against measured oxides. That one was 1.6 to 1.8 times too high for five of nine films with much La or Zr, and only 0.4 to 0.6 of the four highest measured constants, those of Nb₂O₅, SrTa₂O₆, LaLuO₃ and a bismuth borate.", "electronic_dielectric_constant": 4.57, "static_dielectric_constant": 22.4, "mean_born_charges_e": {"Hf": 4.89, "N": -3.06, "O": -2.55, "Y": 3.92, "Zr": 4.97}}, "notes_on_the_results": {"remarks": ["2 of the 6 melts showed Bragg peaks at first, and ended amorphous only when cooled again, faster."]}, "run_times": ["r²SCAN+rVV10 relaxation, perturbation theory with a field and Allen–Feldman sums in our DFT code (96 atoms): 759 s on 16 vCPUs (AMD EPYC)."]}